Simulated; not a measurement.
{"formula": "Ti2Ge3Si", "space_group": "Pmma", "property": "Raman spectrum", "method": {"name": "harmonic modes at Γ, from force constants by perturbation theory in r²SCAN", "program": "The DFT code, with our own scripts for the modes and their symmetries", "known_error": "In our tests on 8 metals, half of 23 measured Raman lines were met within 2.1%, but three were 13 to 15% off."}, "notes": ["Only a few kinds of bond are examined in naming a mode's motion, so it may also stretch others.", "The lines' areas aren't calculated.", "The k-points can move a metal's low modes far: in our tests a denser mesh raised one by half in one metal, and made a large imaginary one real in another."], "caution": "Some of these results are doubtful; see the notes after them.", "values": {"lines_allowed_by_symmetry": 18, "strongest_line_cm-1": null, "strongest_line_percent_of_area": null, "strongest_line_efficiency_1e-9_per_cm_per_sr": null, "total_efficiency_1e-9_per_cm_per_sr": null, "lines": [{"frequency_cm-1": 68, "symmetry": "B3g", "kinetic_energy_and_motion": "Ge 66%, Ti 23%"}, {"frequency_cm-1": 85, "symmetry": "B2g", "kinetic_energy_and_motion": "Ge 61%, Ti 22%, Si 17%"}, {"frequency_cm-1": 111, "symmetry": "B3g", "kinetic_energy_and_motion": "Ge 76%, Ti 24%"}, {"frequency_cm-1": 117, "symmetry": "Ag", "kinetic_energy_and_motion": "Ge 52%, Ti 39%"}, {"frequency_cm-1": 135, "symmetry": "B3g", "kinetic_energy_and_motion": "Ge 86%"}, {"frequency_cm-1": 156, "symmetry": "B2g", "kinetic_energy_and_motion": "Ti 52%, Ge 48%"}, {"frequency_cm-1": 166, "symmetry": "B2g", "kinetic_energy_and_motion": "Ge 58%, Ti 39%"}, {"frequency_cm-1": 198, "symmetry": "Ag", "kinetic_energy_and_motion": "Ge 92%; stretches Ge–Ge"}, {"frequency_cm-1": 198, "symmetry": "Ag", "kinetic_energy_and_motion": "Ge 98%; stretches Ge–Ge"}, {"frequency_cm-1": 208, "symmetry": "Ag", "kinetic_energy_and_motion": "Ge 51%, Si 34%"}, {"frequency_cm-1": 263, "symmetry": "Ag", "kinetic_energy_and_motion": "Ti 99%"}, {"frequency_cm-1": 265, "symmetry": "B3g", "kinetic_energy_and_motion": "Ti 52%, Ge 32%, Si 17%; stretches Ge–Si"}, {"frequency_cm-1": 277, "symmetry": "B3g", "kinetic_energy_and_motion": "Ti 72%, Ge 26%"}, {"frequency_cm-1": 283, "symmetry": "B2g", "kinetic_energy_and_motion": "Si 52%, Ge 39%; stretches Ge–Si"}, {"frequency_cm-1": 292, "symmetry": "B3g", "kinetic_energy_and_motion": "Si 60%, Ti 25%; stretches Ge–Si"}, {"frequency_cm-1": 294, "symmetry": "B2g", "kinetic_energy_and_motion": "Ge 53%, Ti 42%; stretches Ge–Ge"}, {"frequency_cm-1": 298, "symmetry": "B2g", "kinetic_energy_and_motion": "Ge 42%, Ti 35%, Si 22%"}, {"frequency_cm-1": 304, "symmetry": "Ag", "kinetic_energy_and_motion": "Si 53%, Ti 40%"}], "optical_modes_by_where_symmetry_allows_them": {"Raman": "6Ag + 6B2g + 6B3g", "infrared": "5B1u + 5B2u + 5B3u"}}, "structure": {"cell": {"a": 3.639, "b": 3.61, "c": 14.252}, "sites": [["Ti", "2e", 0.25, 0, 0.1079], ["Ti", "2f", 0.25, 0.5, 0.6076], ["Ge", "2e", 0.25, 0, 0.4379], ["Ge", "2e", 0.25, 0, 0.7497], ["Ge", "2f", 0.25, 0.5, 0.9379], ["Si", "2f", 0.25, 0.5, 0.2499]], "relaxed_in": "r²SCAN", "starting_structure": "an ordered model of a disordered alloy, made by putting other elements into a structure from the Materials Project or the Crystallography Open Database and relaxing it with the learned potential PET-OMat"}, "ground_state": {"method": "r²SCAN", "program": "dft", "energy_above_hull_meV_per_atom": 54, "magnetic_order": "none"}, "notes_on_the_results": {"notes": ["In r²SCAN the crystal has no gap, so any laser would be in resonance.", "A separate calculation of its harmonic spectrum, by frozen waves, found no imaginary mode at its own wavevectors."]}, "run_times": {"this_property": ["r²SCAN DFPT Γ-point phonons with their ground state (12 atoms, 504 k-points): 23 min on 16 vCPUs (AMD EPYC)."]}}